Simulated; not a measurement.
{"formula": "Hf3N2", "space_group": "P-3m1", "property": "orbital make-up of the electronic states", "method": {"name": "r²SCAN, with Löwdin's projections of the states", "program": "our DFT code", "known_error": "In our tests on 61 crystals, our DFT code and VASP agreed within 0.05 eV on a centre and 1 point on a share nine times in ten, but another choice of orbitals often changes a share by 10 to 60% of itself, and typically moves a centre by 0.1 eV, or by 0.3 for an early metal's d and 0.7 for a metal's p."}, "notes": ["Our DFT code projects the states on free atoms' orbitals, made orthogonal by Löwdin's method, and our own script averages over energy, so counts and shares are approximate.", "A shell's centre is the mean energy of the middle 80% of its filled states, over all its element's atoms, and its marks are the means around their 10% and 90% points. Its count includes its share of the bonds, so a formally empty shell has one too.", "What a shell has below the lowest energy that is counted, as in the 2s bands of N, O and F, is left out, so its count can be short.", "Energies are from the Fermi level, and states are counted down to −12 eV. A shell may have gaps between its marks, so its centre is a mean and needn't be a level. Weight in a distant band can pull a mark far out, and the centre too.", "Densities of states are of both spins, and are converged to about 5%, except beside narrow peaks and in dips. Those at the Fermi level are averaged over about 0.1 eV, so beside a steep edge they take in its tail.", "The rest of the states lies in shells that aren't named, such as most elements' outer s, or in no orbital, as between the atoms. Most metals' empty p shells aren't projected on, so their neighbours' counts and shares take in part of that weight.", "These states are calculated without spin–orbit coupling, which would split Hf 5d."], "structure": {"cell": {"a": 3.17, "c": 7.94}, "sites": [["Hf", "1a", 0, 0, 0], ["Hf", "2d", "1/3", "2/3", 0.3378], ["N", "2d", "1/3", "2/3", 0.8408]], "relaxed_in": "r²SCAN", "starting_structure": "a calculated one from the Alexandria database"}, "values": {"filled_shells": {"Hf 5d": {"electrons_per_atom": 2.6, "centre_eV": -3.07, "lower_mark_eV": -6.6, "upper_mark_eV": -0.5}, "N 2p": {"electrons_per_atom": 4.1, "centre_eV": -5.49, "lower_mark_eV": -7.1, "upper_mark_eV": -3.5}}, "states_at_the_fermi_level_per_eV_per_atom": 0.51, "mean_states_per_eV_per_atom_in_ranges_from_the_fermi_level": {"−1.5 to 0 eV": 0.43, "−0.3 to 0 eV": 0.36, "0 to 0.3 eV": 0.63, "0 to 1.5 eV": 0.33}, "shares_at_the_fermi_level_percent": {"Hf 5d": 85, "N 2p": 7, "the rest": 8}, "states_at_the_fermi_level_per_eV_per_atom_of_its_element": {"Hf 5d": 0.71, "N 2p": 0.094}}, "ground_state": {"method": "r²SCAN", "program": "our DFT code", "energy_above_hull_meV_per_atom": 98, "magnetic_order": "none"}, "notes_on_the_results": {"notes": ["Within 1.5 eV of the Fermi level the density of states, per eV and atom and averaged over about 0.1 eV, is highest (0.74) at −0.75 eV. It stays above half of that from −1.13 to −0.38 eV. Within 1.5 eV of the Fermi level it is lowest (0.11) at +1.10 eV.", "The remaining notes are on the crystal's structure and ground state.", "The crystal lies 98 meV per atom above another structure of this formula, one from the Materials Project in space group R-3m."]}, "run_times": {"this_property": ["Our DFT code, r²SCAN single point with density of states (5 atoms, 845 k-points, 5,184-point k-mesh for the density of states): 51 s on 4 vCPUs (Intel Xeon)."]}}